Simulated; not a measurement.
{"material": "bilayer Bi₄Te₃Se₃", "family": "van der Waals bilayers", "design": {"layer": "Bi4Te3Se3"}, "joint": "bilayer Bi₄Te₃Se₃", "method": "Two layers in vacuum, at 0 K, with their atoms and lattice relaxed in r²SCAN+rVV10 (PAW, 500 eV, and 700 eV for the lattice). They are also pressed up to 1.2 Å closer and relaxed again, and the lower minimum is kept. Stiffnesses are those between the layers' centres of mass, with each plane of atoms free to move as a whole, and that for shear is the mean of two directions. The parted layers keep the joint's lattice. Where a crystal has two unlike gaps that alternate, only one is calculated. Band gaps are found on a k-mesh, where any spin–orbit shift is r²SCAN's, and any shift to HSE06 is interpolated from a mesh that may be coarser. Energies and forces have no spin–orbit coupling or dipole correction. No other stacking, magnetic order or charge-density wave is sought.", "check_against_measurements": {"summary": "Against the shear modes of few-layer graphene, hBN and 18 stacks of chalcogenides, measured by Raman scattering or pump and probe, the mean shear stiffness was 38% off in a change between two of them, and it met the check's bar only without Bi₂Te₃ (Zhao et al., 2014), which had been set aside beforehand. It was too low in every case, and by 26 to 62% in the tellurides, among them MnBi₂Te₄ (Bartram et al., 2022), the only magnet or ternary, and one crystal's softer direction was threefold off (Froehlicher et al., 2017). Against breathing modes the normal stiffness was too low in 17 of 20 crystals, and most of its error is from Bi₂Te₃ and MnBi₂Te₄, whose measurements others contradict. The gap was 0.15 Å wider on average than 26 bulk crystals' (Crystallography Open Database), or 0.08 Å without the four whose outermost atoms are pnictogens. The work of separation missed its bar, and at 0.19 J/m² off in a change did no better than predicting none.", "properties": {"shear stiffness": {"bar": "met", "least_change_taken_as_resolved": "40%"}, "normal stiffness": {"bar": "missed, with an error in a change of 76% on all 20 crystals, against a bar of 28%, and 104% for predicting no change", "least_change_taken_as_resolved": "80%"}, "gap between the layers": {"bar": "missed, with an error in a change of 0.33 Å, against a bar of 0.15, and 0.64 for predicting no change", "least_change_taken_as_resolved": "0.35 Å"}}, "failed": {"work of separation": "an error in a change of 0.19 J/m², against a bar of 0.10 and 0.19 for predicting no change"}}, "start": "The layers began as they lie in a library's structure of the crystal, which a learned potential had relaxed. The library doesn't list that structure as measured. Their gap began at 3.25 Å. Once relaxed, they were pressed 1.2 Å closer and relaxed again, which led to the same energy, within 0.002 J/m².", "spins": "The calculation has no spin polarisation.", "k_mesh": [13, 8], "values": {"normal_stiffness_GPa_per_nm": 34.0, "breathing_mode_per_cm": 15.7, "breathing_mode_share_of_rigid_motion": 0.99, "shear_stiffness_GPa_per_nm": 15.6, "shear_modes_per_cm": [10.6, 10.7], "gap_between_outermost_nuclei_angstrom": 2.937, "nearest_atoms": "Te–Te", "nearest_distance_angstrom": 3.85, "work_of_separation_J_per_m2": 0.286, "rigid_pull_angstrom_and_J_per_m2": [[-0.365, 0.0334], [-0.185, 0.0075], [-0.005, 0.0], [0.175, 0.0051], [0.355, 0.0183], [0.535, 0.0363], [0.715, 0.0567], [0.895, 0.0779], [1.075, 0.0986]], "one_layer_as_it_lies_in_the_joint": {"method": "HSE06 plus r²SCAN's spin–orbit shift", "band_gap_eV": 0.65}, "bilayer": {"method": "HSE06 plus r²SCAN's spin–orbit shift; so small a gap may close between the mesh's points", "band_gap_eV": 0.28}}, "structure_before_relaxing": {"lattice_angstrom": [[4.3258, 0.0, 0.0], [0.0, 7.4827, 0.0], [0.0, 0.0, 32.4]], "symbols": ["Bi", "Se", "Se", "Se", "Te", "Bi", "Bi", "Bi", "Te", "Te", "Bi", "Se", "Se", "Se", "Te", "Bi", "Bi", "Bi", "Te", "Te"], "positions_angstrom": [[0.0, 2.456, 9.057], [2.163, 1.241, 7.547], [2.163, 3.736, 10.908], [0.0, 7.482, 10.963], [0.0, 5.003, 7.309], [2.163, 6.283, 9.071], [0.0, 4.978, 12.774], [2.163, 1.254, 12.805], [2.163, 6.222, 14.544], [0.0, 2.5, 14.575], [2.163, 1.201, 19.572], [0.0, 7.469, 18.063], [0.0, 2.481, 21.423], [2.163, 6.227, 21.479], [2.163, 3.748, 17.825], [0.0, 5.028, 19.586], [2.163, 3.723, 23.289], [0.0, 7.481, 23.32], [0.0, 4.967, 25.059], [2.163, 1.244, 25.091]], "layer": [0, 0, 0, 0, 0, 0, 0, 0, 0, 0, 1, 1, 1, 1, 1, 1, 1, 1, 1, 1]}, "structure": {"lattice_angstrom": [[4.2546, 0.0, 0.0], [0.0, 7.3666, 0.0], [0.0, 0.0, 32.4]], "symbols": ["Bi", "Se", "Se", "Se", "Te", "Bi", "Bi", "Bi", "Te", "Te", "Bi", "Se", "Se", "Se", "Te", "Bi", "Bi", "Bi", "Te", "Te"], "positions_angstrom": [[0.0, 2.434, 9.219], [2.127, 1.234, 7.712], [2.127, 3.696, 11.074], [0.0, 7.363, 11.092], [0.0, 4.917, 7.429], [2.127, 6.174, 9.185], [0.0, 4.917, 12.978], [2.127, 1.232, 12.933], [2.127, 6.166, 14.746], [0.0, 2.437, 14.728], [2.127, 1.179, 19.445], [0.0, 7.347, 17.924], [0.0, 2.435, 21.296], [2.127, 6.131, 21.341], [2.127, 3.678, 17.682], [0.0, 4.937, 19.439], [2.127, 3.666, 23.19], [0.0, 7.358, 23.199], [0.0, 4.892, 24.964], [2.127, 1.219, 24.976]], "layer": [0, 0, 0, 0, 0, 0, 0, 0, 0, 0, 1, 1, 1, 1, 1, 1, 1, 1, 1, 1]}, "run_times": ["r²SCAN+rVV10 relaxation of the lattice in the DFT code, 2 runs (20 atoms): 520 to 1,655 s each on 16 vCPUs (AMD EPYC, Intel Xeon).", "r²SCAN+rVV10 relaxation, 3 runs (10 to 20 atoms): 73 to 146 s each on 16 vCPUs (AMD EPYC).", "r²SCAN+rVV10 single points, 9 runs (20 atoms): 288 to 1,607 s each on 16 vCPUs (AMD EPYC, Intel Xeon).", "r²SCAN+rVV10 band edges, 4 runs (10 to 20 atoms): 10 to 116 s each on 16 vCPUs (AMD EPYC, Intel Xeon).", "r²SCAN spin–orbit band edges (10 atoms): 162 s on 16 vCPUs (AMD EPYC).", "HSE06 band edges, 2 runs (10 to 20 atoms): 222 to 640 s each on 16 vCPUs (AMD EPYC).", "r²SCAN spin–orbit band edges (20 atoms): 363 s on 60 vCPUs (AMD EPYC)."]}